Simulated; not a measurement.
{"formula": "C16H14O6Zn", "space_group": "P2_1", "property": "one free layer's structure and bands, and the energy to peel it off the crystal", "method": {"name": "r²SCAN+rVV10, with HSE06 for the gap that is marked so", "program": "dft", "known_error": "In our tests its exfoliation energies lay within the wide scatter of measurements for three crystals and 35% under the one measurement for a fourth, the gaps of 11 monolayers were on average a fifth narrower than tunnelling spectra give on a substrate (which itself narrows them), and the ionisation energies of three dichalcogenides were within 0.15 eV of the usual values on a substrate, so that with the narrow gaps their affinities came out 0.4 to 0.6 eV too large, while wide-gap BN's ionisation energy was 1.5 eV too small. Those tests were all without HSE06."}, "notes": ["Energies are for each Å² that the layer has in the crystal.", "The layers touch through hydrogen atoms and may be held by hydrogen bonds, which hold none of the crystals in our tests.", "X lies along the layer's a, and Y along its b.", "The layer's values leave out spin–orbit coupling.", "The shortest contact between the crystal's layers is H–O.", "The layer was relaxed with about 14 Å of vacuum between its images, keeping its symmetry, and wasn't tested for distortions or unstable vibrations.", "The space group and the ground state are the bulk crystal's, as are the sizes of the errors in the later notes, though their warnings about the method hold for the layer too.", "The remaining notes are on the crystal's structure and ground state.", "The gap in r²SCAN+rVV10 is typically 20 to 30% too narrow, by our tests."], "caution": "Some of these results are doubtful; see the notes after them.", "structure": {"free_layer": {"layer_group_in_its_standard_setting": "p2_111", "cell": {"a": 7.481, "b": 15.146, "gamma": 90.0}, "columns": ["element", "x", "y", "height_Å"], "atoms": [["Zn", 0.0276, 0.5609, -0.349], ["Zn", 0.5276, 0.4391, 0.349], ["H", 0.2853, 0.5867, -4.812], ["H", 0.4307, 0.5026, -4.227], ["H", 0.3902, 0.7942, -4.088], ["H", 0.1995, 0.5, -3.807], ["H", 0.3945, 0.9436, -3.084], ["H", 0.5865, 0.0502, -2.569], ["H", 0.2374, 0.6401, -2.511], ["H", 0.9734, 0.8919, -2.218], ["H", 0.8997, 0.6283, -2.196], ["H", 0.7511, 0.554, -1.881], ["H", 0.5952, 0.2028, -1.694], ["H", 0.963, 0.0454, -1.356], ["H", 0.6132, 0.6871, -0.501], ["H", 0.1227, 0.1637, -0.495], ["H", 0.6227, 0.8363, 0.495], ["H", 0.1132, 0.3129, 0.501], ["H", 0.463, 0.9546, 1.356], ["H", 0.0952, 0.7972, 1.694], ["H", 0.2511, 0.446, 1.881], ["H", 0.3997, 0.3717, 2.196], ["H", 0.4734, 0.1081, 2.218], ["H", 0.7374, 0.3599, 2.511], ["H", 0.0865, 0.9498, 2.569], ["H", 0.8945, 0.0564, 3.084], ["H", 0.6995, 0.5, 3.807], ["H", 0.8902, 0.2058, 4.088], ["H", 0.9307, 0.4974, 4.227], ["H", 0.7853, 0.4133, 4.812], ["C", 0.3144, 0.5428, -3.978], ["C", 0.4409, 0.8045, -3.086], ["C", 0.3524, 0.5978, -2.738], ["C", 0.4454, 0.8879, -2.521], ["C", 0.5024, 0.7326, -2.359], ["C", 0.3839, 0.5361, -1.57], ["C", 0.5592, 0.0625, -1.521], ["C", 0.5109, 0.9013, -1.225], ["C", 0.9999, 0.9058, -1.174], ["C", 0.5641, 0.7435, -1.058], ["C", 0.5661, 0.1479, -1.036], ["C", 0.0279, 0.7429, -0.813], ["C", 0.9949, 0.9914, -0.687], ["C", 0.5216, 0.9912, -0.674], ["C", 0.5679, 0.8275, -0.5], ["C", 0.0342, 0.8352, -0.315], ["C", 0.5342, 0.1648, 0.315], ["C", 0.0679, 0.1725, 0.5], ["C", 0.0216, 0.0088, 0.674], ["C", 0.4949, 0.0086, 0.687], ["C", 0.5279, 0.2571, 0.813], ["C", 0.0661, 0.8521, 1.036], ["C", 0.064, 0.2565, 1.058], ["C", 0.4999, 0.0942, 1.174], ["C", 0.0109, 0.0987, 1.225], ["C", 0.0592, 0.9375, 1.521], ["C", 0.8839, 0.4639, 1.57], ["C", 0.0024, 0.2674, 2.359], ["C", 0.9454, 0.1121, 2.521], ["C", 0.8524, 0.4022, 2.738], ["C", 0.9409, 0.1955, 3.086], ["C", 0.8144, 0.4572, 3.978], ["O", 0.5064, 0.6509, -2.978], ["O", 0.9883, 0.7272, -2.003], ["O", 0.8797, 0.5642, -1.987], ["O", 0.5419, 0.514, -1.275], ["O", 0.2544, 0.5039, -0.929], ["O", 0.5617, 0.3172, -0.068], ["O", 0.0617, 0.6828, 0.068], ["O", 0.7544, 0.4961, 0.929], ["O", 0.0419, 0.486, 1.275], ["O", 0.3797, 0.4358, 1.987], ["O", 0.4883, 0.2728, 2.003], ["O", 0.0064, 0.3491, 2.978]], "relaxed_in": "r²SCAN+rVV10"}, "bulk_crystal": {"cell": {"a": 5.438, "b": 7.785, "c": 15.788, "beta": 97.69}, "sites": [["Zn", "2a", 0.0051, -0.007, 0.074], ["H", "2a", 0.0303, 0.3519, 0.5915], ["H", "2a", 0.1311, 0.8387, 0.5276], ["H", "2a", 0.2198, 0.6695, 0.2507], ["H", "2a", 0.2183, 0.1991, 0.9318], ["H", "2a", 0.1666, 0.1518, 0.3469], ["H", "2a", 0.2413, 0.7537, 0.8087], ["H", "2a", 0.2547, 0.3473, 0.7356], ["H", "2a", 0.3407, 0.8379, 0.6731], ["H", "2a", 0.3898, 0.3412, 0.8936], ["H", "2a", 0.3394, 0.2888, 0.0978], ["H", "2a", 0.4323, 0.6727, 0.3969], ["H", "2a", 0.3468, 0.3835, 0.2003], ["H", "2a", 0.3846, 0.1558, 0.492], ["H", "2a", 0.373, 0.514, 0.1094], ["C", "2a", 0.0497, 0.9126, 0.5749], ["C", "2a", 0.0727, 0.0044, 0.7211], ["C", "2a", 0.1706, 0.9108, 0.6581], ["C", "2a", 0.1446, 0.5988, 0.3005], ["C", "2a", 0.1708, 0.5048, 0.4484], ["C", "2a", 0.2014, 0.8557, 0.9318], ["C", "2a", 0.2063, 0.4182, 0.6032], ["C", "2a", 0.2635, 0.5984, 0.3835], ["C", "2a", 0.2978, 0.8688, 0.8457], ["C", "2a", 0.3027, 0.5036, 0.5364], ["C", "2a", 0.2934, 0.9892, 0.2105], ["C", "2a", 0.3324, 0.4153, 0.6855], ["C", "2a", 0.3429, 0.0865, 0.3612], ["C", "2a", 0.4395, 0.9986, 0.2959], ["C", "2a", 0.4223, 0.3904, 0.1399], ["C", "2a", 0.4685, 0.0881, 0.4433], ["O", "2a", 0.0871, 0.0683, 0.197], ["O", "2a", 0.1596, 0.9965, 0.9679], ["O", "2a", 0.1749, 0.7126, 0.9654], ["O", "2a", 0.1803, 0.0172, 0.8036], ["O", "2a", 0.2584, 0.3222, 0.9302], ["O", "2a", 0.3641, 0.9013, 0.1506]], "relaxed_in": "r²SCAN+rVV10", "starting_structure": "a measured one from the Crystallography Open Database"}}, "values": {"exfoliation_energy_meV_per_Å2": null, "exfoliation_energy_without_relaxing_the_layer_meV_per_Å2": 27.3, "layer_band_gap_eV": null, "layer_spacing_in_the_crystal_Å": 5.32, "shortest_contact_between_layers_Å": 1.66}, "ground_state": {"method": "r²SCAN+rVV10", "program": "dft", "energy_above_hull_meV_per_atom": 160, "magnetic_order": "none"}, "notes_on_the_results": {"notes": ["As the free layer relaxes it breaks or forms bonds (O–Zn goes from 2.02 to 3.03 Å), so it's no longer the crystal's layer. The state of the free layer is in doubt, since its cell was still changing at our limit on its steps. So the relaxed layer's figures are unreliable, and none is given as a value. Its structure is given as its runs left it.", "The layer changes its shape when it's freed, with atoms moving by up to 2.1 Å.", "Where the edges lie is less sure than the gap, since other valleys may come close.", "In HSE06, by the DFT code, at the same positions and without spin–orbit coupling, the layer's gap is 3.80 eV, direct or nearly so. The crystal's gap in HSE06 is 3.50 eV."]}, "run_times": {"this_property": ["r²SCAN+rVV10 single point, 9 runs (74 atoms): from 14 s (30 k-points) to 34 s (6 k-points, cell with vacuum) on 16 vCPUs (AMD EPYC), summing to 3.1 min.", "r²SCAN+rVV10 relaxation in a fixed cell, 12 runs (74 atoms): from 47 s (30 k-points, 10 steps) to 2.4 min (6 k-points, cell with vacuum, 25 steps) on 16 vCPUs (AMD EPYC), summing to 20 min.", "r²SCAN+rVV10 single point with band energies, 2 runs (74 atoms, 6 k-points, cell with vacuum): 1.8 min (bands at 22 k-points) and 1.9 min (bands at 37 k-points) on 16 vCPUs (AMD EPYC).", "HSE06 single point with band energies, 2 runs (74 atoms): 43 s (20 k-points, bands at 3 k-points) and 53 s (4 k-points, bands at 2 k-points, cell with vacuum) on 32 vCPUs (AMD EPYC).", "Together these used 8.0 vCPU-hours."]}}